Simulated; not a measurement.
{"formula": "Pd12PtCu3", "space_group": "P4/mmm", "property": "electric field gradients and quadrupole couplings", "method": {"name": "r²SCAN", "program": "dft", "known_error": "In our tests on 74 crystals, none a known magnet or with a U, 83 quadrupole couplings lay typically 10% from the measured ones, but small ones can be far off, and in four salts with nearly degenerate d orbitals Fe's Mössbauer splittings were mostly 1.6 to 3 times too large."}, "notes": ["Spin–orbit coupling is left out, which can move the gradients at and beside Pt. In our tests it moved some heavy elements' by next to nothing, and Bi's in Bi₂Se₃ by over half.", "The gradients are those of the magnetic state, whose order, uneven filling of the orbitals or slight distortion can give a site a gradient or an asymmetry that the structure's symmetry forbids.", "The remaining notes are on the crystal's structure and ground state.", "The magnetic orders were compared without spin–orbit coupling, which is strong on Pt, and can change which is lowest."], "caution": "Some of these results are doubtful; see the notes after them.", "structure": {"cell": {"a": 3.862, "c": 15.409}, "sites": [["Pd", "1a", 0, 0, 0], ["Pd", "1b", 0, 0, 0.5], ["Pd", "2g", 0, 0, 0.2536], ["Pd", "4i", 0, 0.5, 0.1297], ["Pd", "4i", 0, 0.5, 0.3767], ["Pt", "1c", 0.5, 0.5, 0], ["Cu", "1d", 0.5, 0.5, 0.5], ["Cu", "2h", 0.5, 0.5, 0.2533]], "relaxed_in": "r²SCAN", "starting_structure": "a calculated one from the Alexandria database"}, "values": {"sites": null}, "ground_state": {"method": "r²SCAN", "program": "dft", "energy_above_hull_meV_per_atom": 10, "magnetic_order": "ferromagnetic", "kind_of_order_is_decided_in_this_method": false}, "notes_on_the_results": {"notes": ["The gradients are for atoms at rest. Vzz is the tensor's principal value of largest size, in 10²¹ V/m², and η its asymmetry. A site's number counts its element's sites in the structure's order. None is given as a value, since a gradient at Pt didn't settle.", "The gradient at Pt didn't settle, since its Vzz of about −0.48 changes by 0.21 on a coarser mesh of k-points.", "Vzz at other sites: Pd1 −1.57, Pd2 +1.69, Pd3 +1.16, Pd4 +0.19, Pd5 +1.15, Cu1 +0.03, Cu2 +0.30.", "At another element's site that isn't called unsure, a coarser mesh of k-points may change the gradient by up to a quarter, or by 0.04 × 10²¹ V/m² where it is small.", "The remaining notes are on the crystal's structure and ground state.", "The magnetic order is undecided, since the lowest states are too close to rank with confidence. DFT often gives a metal weak moments that the real one lacks, so this one's may not be real.", "Spin–orbit coupling takes the ground state's largest spin moment from 0.35 to 0.20 μB."]}, "run_times": {"this_property": ["r²SCAN single point with electric field gradients, 2 runs (16 atoms, spin-polarised, 800 eV cutoff): 85 s (392 k-points) and 2.1 min (864 k-points) on 16 vCPUs (AMD EPYC)."]}}